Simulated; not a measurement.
{"formula": "Bi3NF6", "space_group": "Pbcm", "property": "electronic permittivity and Born charges", "method": {"name": "HSE06 perturbation theory, with the ions held, on the structure from r²SCAN", "program": "dft", "known_error": "In our tests of HSE06 on 19 crystals without moments, the electronic permittivity was typically 2% from the measured one, and at worst 35% too low."}, "notes": ["The indices and the reflectance, at normal incidence, hold well below the gap and above the vibrations, and the polarisability is by Clausius and Mossotti's relation. A single permittivity is a mean over directions, and the single index and the reflectance follow from the mean electronic permittivity. The principal indices are listed lowest first, and the birefringence is their spread.", "Tensors have x along a and y in the plane of a and b, and a Born tensor is that of the atom at its site's listed position, with a row for each direction of the field. An element's sites are numbered in the structure's order.", "The structure's stability wasn't tested in HSE06.", "The values leave out spin–orbit coupling.", "The remaining notes are on the crystal's structure and ground state.", "Without spin–orbit coupling, the gap in r²SCAN of a compound of Pb, Bi or Po can be far wider than the real one, as it is in PbTe and Bi₂Te₃.", "With spin–orbit coupling a gap in r²SCAN is usually too narrow, so it needn't be nearer the real one than the gap without."], "caution": "Some of these results are doubtful; see the notes after them.", "values": {"electronic_permittivity": 3.73, "refractive_index": 1.93, "principal_refractive_indices": [1.874, 1.905, 2.011], "birefringence": 0.138, "reflectance_below_the_gap": 0.101, "electronic_polarisability_Å3_per_formula_unit": 17.5, "electronic_permittivity_tensor": [[3.63, 0, 0], [0, 4.05, 0], [0, 0, 3.51]], "born_charges_e": [{"site": "Bi1", "mean": 4.95, "tensor": [[4.87, 0.39, 0], [-0.1, 4.72, 0], [0, 0, 5.25]]}, {"site": "Bi2", "mean": 3.65, "tensor": [[3.84, -0.12, -0.12], [-0.12, 4.02, -0.08], [-0.19, -0.03, 3.09]]}, {"site": "N", "mean": -2.51, "tensor": [[-1.88, 0, 0], [0, -3.75, 0.03], [0, 0.09, -1.88]]}, {"site": "F1", "mean": -1.64, "tensor": [[-2.56, 0, 0], [0, -1.46, -0.16], [0, -0.14, -0.89]]}, {"site": "F2", "mean": -1.56, "tensor": [[-1.89, -1.02, 0], [-1.04, -1.87, 0], [0, 0, -0.9]]}, {"site": "F3", "mean": -1.68, "tensor": [[-1.65, -0.65, 0.24], [-0.58, -1.64, -0.13], [0.26, -0.08, -1.75]]}, {"site": "F4", "mean": -1.59, "tensor": [[-1.46, 0.11, 0.84], [0.28, -1.2, 0.09], [1.06, 0.12, -2.13]]}]}, "structure": {"cell": {"a": 5.791, "b": 5.712, "c": 18.61}, "sites": [["Bi", "4d", 0.2187, 0.0293, 0.25], ["Bi", "8e", 0.2968, 0.0098, 0.5685], ["N", "4c", 0.5133, 0.25, 0], ["F", "4c", 0.0087, 0.25, 0], ["F", "4d", 0.3908, 0.3795, 0.25], ["F", "8e", 0.028, 0.736, 0.1784], ["F", "8e", 0.3742, 0.047, 0.1281]], "relaxed_in": "r²SCAN", "starting_structure": "a calculated one from the Materials Project"}, "ground_state": {"method": "r²SCAN", "program": "dft", "energy_above_hull_meV_per_atom": 66, "magnetic_order": "none"}, "notes_on_the_results": {"notes": ["Those differ slightly, which adds to the error of any difference between the runs, and can by itself fail a check.", "The field's k-mesh was a little too coarse. So HSE06's response is corrected by two thirds of the change that r²SCAN shows from that mesh to a converged one, since HSE06's electronic permittivity changed by about that share in our tests. Uncorrected, the mean electronic permittivity is 3.72.", "The remaining notes are on the crystal's structure and ground state.", "The ground state's band edges weren't searched for again with spin–orbit coupling, so its gap with that may be too wide."]}, "run_times": {"this_property": ["HSE06 single point (40 atoms, 9 k-points): 33 s on 16 vCPUs (AMD EPYC).", "HSE06 DFPT permittivity and Born charges with their ground state (40 atoms, 9 k-points): 19 min on 32 vCPUs (AMD EPYC).", "r²SCAN DFPT permittivity and Born charges with their ground state (40 atoms, 9 k-points): 3.2 min on 16 vCPUs (AMD EPYC).", "r²SCAN DFPT permittivity and Born charges with their ground state (40 atoms, 18 k-points, further k-points of its own for the field's response): 63 s on 16 vCPUs (AMD EPYC).", "Together these used 11 vCPU-hours."]}}